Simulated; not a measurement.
{"formula": "Sr2CuWO6", "space_group": "I4/mmm", "property": "orbital make-up of the electronic states", "method": {"name": "r²SCAN+U (U = 3 eV on Cu and 3 eV on W), with Löwdin's projections of the states", "program": "our DFT code", "known_error": "In our tests on eleven compounds of Cr to Ni, VASP's U, which acts on other orbitals than our DFT code's, gave the d states 1 to 9 points more of the valence edge, in one made the lowest empty state another band's, and moved the d states' centre up by up to 0.4 eV and the anion's p down by up to 0.6 in the five where those were compared, while another choice of orbitals often changes a share by 10 to 60% of itself."}, "notes": ["Our DFT code projects the states on free atoms' orbitals, made orthogonal by Löwdin's method, and our own script averages over energy, so counts and shares are approximate.", "A shell's centre is the mean energy of the middle 80% of its filled states, over all its element's atoms, and its marks are the means around their 10% and 90% points. Its count includes its share of the bonds, so a formally empty shell has one too.", "What a shell has below the lowest energy that is counted, as in the 2s bands of N, O and F, is left out, so its count can be short.", "Energies are from the valence-band top, and states are counted down to −12 eV. A shell may have gaps between its marks, so its centre is a mean and needn't be a level. Weight in a distant band can pull a mark far out, and the centre too.", "The U lowers the filled states of the shell that it acts on and raises the empty ones, so these figures depend on its size.", "The shares of the highest filled and the lowest empty state are means over any states that are degenerate with them. Those within 0.3 eV can differ, since a flatter band nearby can outweigh that state.", "The rest of the states lies in shells that aren't named, such as most elements' outer s, or in no orbital, as between the atoms. Most metals' empty p shells aren't projected on, so their neighbours' counts and shares take in part of that weight.", "The empty d shell of Sr is projected on for the shares, and not for the counts.", "The d shell of Sr is wide enough to take in part of the neighbours' states, so its weight in the filled states can be too high.", "These states are calculated without spin–orbit coupling, which would split W 5d.", "The remaining notes are on the crystal's structure and ground state.", "In our tests on ten oxides and oxychlorides of divalent Cu, the gap in r²SCAN with a U missed measured ones by 0.4 eV on average, and was from 1.0 too narrow to 0.4 too wide.", "r²SCAN+U can choose the wrong magnetic order, or give one to a crystal that really has none.", "With a U, an order of the d orbitals can distort a crystal far more than it really does."], "caution": "The crystal's structure or ground state is in some doubt; see the notes after the results.", "values": {"filled_shells": {"Cu 3d": {"electrons_per_atom": 9.1, "centre_eV": -3.49, "lower_mark_eV": -5.6, "upper_mark_eV": -1.1}, "W 5d": {"electrons_per_atom": 3.0, "centre_eV": -4.78, "lower_mark_eV": -6.0, "upper_mark_eV": -3.2}, "O 2p": {"electrons_per_atom": 5.1, "centre_eV": -2.74, "lower_mark_eV": -5.4, "upper_mark_eV": -0.8}}, "shares_within_0.3_eV_of_the_valence_band_top_percent": {"O 2p": 61, "Cu 3d": 34, "W 5d": 1, "the rest": 4}, "shares_within_0.3_eV_of_the_conduction_band_bottom_percent": {"Cu 3d": 70, "O 2p": 21, "W 5d": 3, "the rest": 6}, "shares_of_the_highest_filled_state_percent": {"O 2p": 64, "Cu 3d": 33, "the rest": 3}, "shares_of_the_lowest_empty_state_percent": {"Cu 3d": 70, "O 2p": 18, "W 5d": 5, "the rest": 8}}, "structure": {"cell": {"a": 5.471, "c": 8.362}, "sites": [["Sr", "4d", 0, 0.5, 0.25], ["Cu", "2a", 0, 0, 0], ["W", "2b", 0, 0, 0.5], ["O", "4e", 0, 0, 0.2715], ["O", "8h", 0.2532, 0.2532, 0]], "relaxed_in": "r²SCAN+U (U = 3 eV on Cu and 3 eV on W)", "starting_structure": "a calculated one from the Materials Project"}, "ground_state": {"method": "r²SCAN+U", "program": "our DFT code", "energy_above_hull_meV_per_atom": 24, "magnetic_order": "antiferromagnetic"}, "notes_on_the_results": {"notes": ["The remaining notes are on the crystal's structure and ground state.", "The crystal's relaxation began in space group Fm-3m with 10 atoms in the primitive cell, and didn't keep that symmetry.", "Another structure of this formula, a measured one (COD 1533206) in space group I4/m, lies 13 meV per atom below the crystal.", "The electrons with a U may settle in several states, and this is the lowest that a search found in this cell."]}, "run_times": {"this_property": ["Our DFT code, r²SCAN+U single point with density of states, 2 runs (20 atoms, 6×6×6 k-mesh, 12×12×12 k-mesh for the density of states, spin-polarised): 3.8 to 13 min each on 16 vCPUs (Intel Xeon).", "Of these, the runs added for the analysis of the shells (methods run: r²SCAN+U) used 3.4 vCPU-hours.", "Of these, the runs added for the analysis of the band edges (methods run: r²SCAN+U) used 60 vCPU-minutes.", "A calculation may also rest on runs that weren't added for it."]}}